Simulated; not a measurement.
{"subject": "A step of wet etching: the Si–O bond of Si(CH₃)₃–OSiH₃, attacked in water by HF, with 3 further water molecules", "context": "The cluster is a free molecule that stands for one site of a low-k organosilicate, with no lattice to hold it. The etchant is met in dilute HF. Clusters and etchants are crossed systematically, so this needn't be a workable etch, and one step's rate isn't a film's etch rate.", "cluster_smiles": "C[Si:1](C)(C)[O:2][SiH3]", "etchant_smiles": "[FH:3]", "numbered_atoms": "1 is the centre, 2 leaves it, and 3 or an atom like it attacks. Protons on N, O, S and halogens are free to move, so the names are of the starting forms.", "total_charge": 0, "method": {"search": "A learned potential (OrbMol-v2), with a correction for the solvent that we fitted to DFT, searched at random for the complexes, intermediates and saddles, with protons passing directly or by way of the other molecules. It kept only paths on which the named etchant breaks the named bond, though a water may bind the centre too, and which leave the cluster's other bonds whole. So an attack by another of the molecules, on another bond or on a capping group may be faster. Most of that search ran on a quicker network that we taught to copy the potential, which then refined the lowest. All structures are closed shells, so no path by way of radicals, or of the solid's own electrons and holes, was searched.", "structures_and_vibrations": "B3LYP-D4 in PySCF, in a C-PCM continuum of water with SMD's radii (but at least 2 Å for metals), then converged the lowest candidates, followed each saddle downhill to both its ends by relaxations in short steps, and gave the vibrations, by differences of its forces. Its basis is def2-SVP on H to F, and def2-TZVP on heavier atoms without the main groups' f functions, with diffuse functions on N, chalcogens and halogens. Every structure, vibration and energy here is from DFT or beyond. ", "energies": "Final energies are single points by PySCF, in the def2-TZVPD basis with density fitting, in SMD's continuum of water at 25 °C, with SMD18's radii for Br and I and at least 2 Å for each metal. Elements past Kr have def2's scalar-relativistic core potentials, and there is no other relativity, no spin–orbit coupling and no counterpoise correction. The second continuum is C-PCM, with 1.2 times the van der Waals radii (1.32 Å for H, and at least 2.4 Å for metals) and no surface tensions. The values in a vacuum are on the same structures. There most ions with two or more negative charges don't bind their last electrons, which only the basis holds in. CCSD(T) is a composite estimate of its basis limit in a vacuum, with ωB97M-V's solvation energy added: Hartree–Fock in quadruple zeta, MP2's correlation extrapolated from triple and quadruple zeta (both by PySCF), and Psi4's DLPNO-CCSD(T) less its local MP2 in triple zeta, with its normal cut-offs, but for a tight one on pairs and looser ones on triples. The bases are jun-cc-pV(n+d)Z for H, B to F and Al to Cl, cc-pwCVnZ for the d block, and aug-cc-pwCVnZ less its highest diffuse shell for the heavier p block, with core potentials from Cu on. The d block's outer cores and the heavier p block's d shells are correlated, and other cores are frozen. On 14 small reactions of ours, the local approximation was 0.014 eV (0.6% of their mean size) from canonical CCSD(T) on average, and at most 0.04 eV (3%), and bound every complex a little too weakly.", "charges_and_bond_orders": "Charges, Wiberg's bond orders (both in intrinsic atomic orbitals) and frontier levels are ωB97M-V's in SMD. Atoms are numbered by their lines in that point's own structure, and angles are in degrees.", "free_energies": "A free energy adds to each method's energy the zero-point and thermal terms of a rigid rotor and harmonic oscillator, with Grimme's free-rotor entropy for soft modes, at 1 mol/L. Each state is the lowest arrangement that was found for it, with no symmetry number or entropy of conformers, so values are for one bond. Changes of conformer and of hydrogen bonds, the moves of protons away from an intermediate's centre or within the reactants' and products' complexes, and a metal's uptake of water are all taken to be fast.", "barriers_and_rates": "The barrier is the largest rise in free energy along the path, from the separate reactants, their complex, or any intermediate that is reached before that rise's top. B3LYP-D4, with estimated thermal terms, judges which minima off the path are so reached. But where such a minimum seemed deep enough to raise the barrier, and its way in lay within about 30 kJ/mol of that top, ωB97M-V at 25 °C settles it for all methods. Every method's barrier is along the path that is lowest by ωB97M-V, which needn't be its own lowest. Rates are Eyring's, with no tunnelling or recrossing. The continuum is that of pure water at 25 °C at every temperature, which is a rough stand-in for a hot or concentrated bath, and its own entropy is counted in the energy. Bringing molecules together costs a gas's entropy here, so a barrier from the separate reactants probably grows too fast with temperature, by roughly 15 kJ/mol in 100 K, and these rates give no reliable activation energy."}, "known_errors": "These calculations missed their check against measurements, in every method. On 31 measured rates of molecules in water, ωB97M-V's barriers are 13 kJ/mol (17%) off on average, which is over a hundredfold in rate. It orders 49 of 53 clearly different pairs of molecules' rates rightly, but its differences are about as far off as the measured ones are large. Against 19 etch rates of Si, Ge and their compounds, each taken as one site's barrier, it's 27 kJ/mol (30%) off, and orders only 16 of 21 clear pairs rightly, so it doesn't predict selectivities. Its 22 activation energies are 30 kJ/mol (51%) too low on average. No molecule tested an oxidation, fluoride's attack on Si, or any bond of Si or Ge but Si–O, and nothing tested HfO₂, ZrO₂, a low-k film or any III–V compound but AlN. For Si–O bonds, ωB97M-V's barriers are 13 kJ/mol (19%) too high on average for four methylsiloxanes with H₃O⁺ and OH⁻, but 30 (30%) too low against six etch rates of silica. In our own tests, three new searches in place of the one, with an earlier and less thorough way of following them up, moved 102 barriers by 4 kJ/mol (6%) on average, 13 of them by over 10, and by at most 26. Converging and vibrating the structures again in a triple-zeta basis on every atom moved 21 smaller cases' barriers by 1.2 kJ/mol (1.4%) on average, and by at most 4. The forces leave out the grid's response. Adding it, on a finer grid, moved 34 structures' free energies by 0.3 kJ/mol on average (0.4% of a typical barrier), and by at most 3.", "separate_reactants": {"about": "The zero of every level is the cluster alone at 1 mol/L, and the etchant together with its waters at 1 mol/L, each in the continuum.", "cluster": {"centre": "Si2", "centre's_charge": 1.59, "centre's_neighbours": [{"atoms": "Si2–O5", "group": "O(Si), which leaves", "length_ang": 1.673, "bond_order": 0.7, "charge": -1.01, "hydrogen_bonds_accepted": 0}, {"atoms": "Si2–C1", "group": "CH₃", "length_ang": 1.865, "bond_order": 0.82, "charge": -0.92, "angle_from_the_leaving_atom": 108}, {"atoms": "Si2–C3", "group": "CH₃", "length_ang": 1.862, "bond_order": 0.84, "charge": -0.91, "angle_from_the_leaving_atom": 107}, {"atoms": "Si2–C4", "group": "CH₃", "length_ang": 1.865, "bond_order": 0.82, "charge": -0.92, "angle_from_the_leaving_atom": 108}], "highest_filled_eV": -10.222, "lowest_empty_eV": 1.002}, "etchant_with_its_waters": {"molecules": "HF + 3 H₂O", "highest_filled_eV": -11.694}}, "mechanism": "associative: the centre takes a new group, and the bond breaks afterwards", "lowest_path_found": [{"point": "the reactants' complex", "molecules": "Si₂C₃H₁₂O + HF + 3 H₂O", "free_energy_at_25_C_kJ_per_mol": {"ωB97M-V": 30.0, "PBE0-D3(BJ)": 27.0, "r²SCAN-D4": 27.2, "LC-ωPBE-D3(BJ)": 29.1, "CCSD(T)": 32.7, "ωB97M-V in C-PCM": 33.6}, "energy_without_thermal_terms_by_ωB97M-V_kJ_per_mol": -22.8, "centre": "Si2", "centre's_charge": 1.58, "centre's_neighbours": [{"atoms": "Si2–O5", "group": "O(Si), which leaves", "length_ang": 1.692, "bond_order": 0.67, "charge": -0.99, "hydrogen_bonds_accepted": 1}, {"atoms": "Si2–C1", "group": "CH₃", "length_ang": 1.86, "bond_order": 0.84, "charge": -0.9, "angle_from_the_leaving_atom": 107}, {"atoms": "Si2–C3", "group": "CH₃", "length_ang": 1.861, "bond_order": 0.83, "charge": -0.91, "angle_from_the_leaving_atom": 107}, {"atoms": "Si2–C4", "group": "CH₃", "length_ang": 1.864, "bond_order": 0.84, "charge": -0.91, "angle_from_the_leaving_atom": 108}]}, {"point": "saddle 1", "what": "Between the two ends of its descents, Si2–F7 forms, H25 moves from F7 to O8 and H27 moves from O8 to O9.", "unstable_mode_per_cm": "152i", "that_mode_mostly_changes": ["O8–H27", "O9–H27"], "free_energy_at_25_C_kJ_per_mol": {"ωB97M-V": 106.0, "PBE0-D3(BJ)": 110.9, "r²SCAN-D4": 100.8, "LC-ωPBE-D3(BJ)": 109.8, "CCSD(T)": 120.6, "ωB97M-V in C-PCM": 120.4}, "energy_without_thermal_terms_by_ωB97M-V_kJ_per_mol": 46.0, "note": "By ωB97M-V, with the thermal terms, it lies under a neighbouring minimum, and so is no barrier from that side.", "centre": "Si2", "centre's_charge": 1.53, "centre's_neighbours": [{"atoms": "Si2–O5", "group": "O(Si), which leaves", "length_ang": 1.821, "bond_order": 0.49, "charge": -1.01, "hydrogen_bonds_accepted": 1}, {"atoms": "Si2–C1", "group": "CH₃", "length_ang": 1.891, "bond_order": 0.83, "charge": -0.87, "angle_from_the_leaving_atom": 92}, {"atoms": "Si2–C3", "group": "CH₃", "length_ang": 1.878, "bond_order": 0.83, "charge": -0.89, "angle_from_the_leaving_atom": 98}, {"atoms": "Si2–C4", "group": "CH₃", "length_ang": 1.89, "bond_order": 0.83, "charge": -0.87, "angle_from_the_leaving_atom": 92}, {"atoms": "Si2–F7", "group": "F", "length_ang": 2.046, "bond_order": 0.27, "charge": -0.68, "hydrogen_bonds_accepted": 1, "angle_from_the_leaving_atom": 171}], "other_changing_bonds": [{"atoms": "F7–H25", "length_ang": 1.499, "bond_order": 0.17}, {"atoms": "O8–H25", "length_ang": 1.02, "bond_order": 0.67}, {"atoms": "O8–H27", "length_ang": 1.341, "bond_order": 0.31}, {"atoms": "O9–H27", "length_ang": 1.112, "bond_order": 0.52}]}, {"point": "intermediate 1", "what": "an adduct", "molecules": "Si₂C₃H₁₂OF⁻ + H₃O⁺ + 2 H₂O", "free_energy_at_25_C_kJ_per_mol": {"ωB97M-V": 106.4, "PBE0-D3(BJ)": 111.9, "r²SCAN-D4": 102.2, "LC-ωPBE-D3(BJ)": 111.0, "CCSD(T)": 120.3, "ωB97M-V in C-PCM": 121.8}, "energy_without_thermal_terms_by_ωB97M-V_kJ_per_mol": 43.3, "centre": "Si2", "centre's_charge": 1.53, "centre's_neighbours": [{"atoms": "Si2–O5", "group": "O(Si), which leaves", "length_ang": 1.857, "bond_order": 0.46, "charge": -1.01, "hydrogen_bonds_accepted": 1}, {"atoms": "Si2–C1", "group": "CH₃", "length_ang": 1.881, "bond_order": 0.83, "charge": -0.89, "angle_from_the_leaving_atom": 96}, {"atoms": "Si2–C3", "group": "CH₃", "length_ang": 1.893, "bond_order": 0.83, "charge": -0.87, "angle_from_the_leaving_atom": 91}, {"atoms": "Si2–C4", "group": "CH₃", "length_ang": 1.894, "bond_order": 0.82, "charge": -0.87, "angle_from_the_leaving_atom": 90}, {"atoms": "Si2–F7", "group": "F", "length_ang": 1.953, "bond_order": 0.32, "charge": -0.67, "hydrogen_bonds_accepted": 1, "angle_from_the_leaving_atom": 171}]}, {"point": "saddle 2", "what": "Between the two ends of its descents, Si2–O5 breaks, H27 moves from O9 to O5 and H28 moves from O10 to O9.", "unstable_mode_per_cm": "448i", "that_mode_mostly_changes": ["O9–H28", "O10–H28"], "free_energy_at_25_C_kJ_per_mol": {"ωB97M-V": 103.6, "PBE0-D3(BJ)": 107.9, "r²SCAN-D4": 97.6, "LC-ωPBE-D3(BJ)": 107.3, "CCSD(T)": 117.6, "ωB97M-V in C-PCM": 117.5}, "energy_without_thermal_terms_by_ωB97M-V_kJ_per_mol": 45.6, "note": "By ωB97M-V, with the thermal terms, it lies under a neighbouring minimum, and so is no barrier from that side.", "centre": "Si2", "centre's_charge": 1.54, "centre's_neighbours": [{"atoms": "Si2–O5", "group": "O(Si), which leaves", "length_ang": 1.902, "bond_order": 0.42, "charge": -1.0, "hydrogen_bonds_accepted": 1}, {"atoms": "Si2–C1", "group": "CH₃", "length_ang": 1.894, "bond_order": 0.82, "charge": -0.87, "angle_from_the_leaving_atom": 89}, {"atoms": "Si2–C3", "group": "CH₃", "length_ang": 1.894, "bond_order": 0.83, "charge": -0.88, "angle_from_the_leaving_atom": 88}, {"atoms": "Si2–C4", "group": "CH₃", "length_ang": 1.882, "bond_order": 0.83, "charge": -0.89, "angle_from_the_leaving_atom": 95}, {"atoms": "Si2–F7", "group": "F", "length_ang": 1.89, "bond_order": 0.35, "charge": -0.67, "hydrogen_bonds_accepted": 1, "angle_from_the_leaving_atom": 171}], "other_changing_bonds": [{"atoms": "O5–H27", "length_ang": 1.557, "bond_order": 0.17}, {"atoms": "O9–H27", "length_ang": 1.026, "bond_order": 0.67}, {"atoms": "O9–H28", "length_ang": 1.267, "bond_order": 0.37}, {"atoms": "O10–H28", "length_ang": 1.164, "bond_order": 0.47}]}, {"point": "the products' complex", "molecules": "SiC₃H₉F + SiH₄O + 3 H₂O", "free_energy_at_25_C_kJ_per_mol": {"ωB97M-V": 17.8, "PBE0-D3(BJ)": 19.0, "r²SCAN-D4": 18.3, "LC-ωPBE-D3(BJ)": 22.4, "CCSD(T)": 19.6, "ωB97M-V in C-PCM": 25.0}, "energy_without_thermal_terms_by_ωB97M-V_kJ_per_mol": -36.9, "centre": "Si2", "centre's_charge": 1.65, "centre's_neighbours": [{"atoms": "Si2–O5", "group": "OH(Si), which leaves", "length_ang": 4.623, "bond_order": 0, "charge": -0.91, "hydrogen_bonds_accepted": 1}, {"atoms": "Si2–C1", "group": "CH₃", "length_ang": 1.855, "bond_order": 0.84, "charge": -0.92}, {"atoms": "Si2–C3", "group": "CH₃", "length_ang": 1.856, "bond_order": 0.84, "charge": -0.91}, {"atoms": "Si2–C4", "group": "CH₃", "length_ang": 1.856, "bond_order": 0.85, "charge": -0.92}, {"atoms": "Si2–F7", "group": "F", "length_ang": 1.664, "bond_order": 0.58, "charge": -0.58, "hydrogen_bonds_accepted": 1}]}], "barrier": {"at_25_C_kJ_per_mol": {"ωB97M-V": 106.4, "PBE0-D3(BJ)": 111.9, "r²SCAN-D4": 102.2, "LC-ωPBE-D3(BJ)": 111.0, "CCSD(T)": 120.6, "ωB97M-V in C-PCM": 121.8}, "range_over_the_methods_kJ_per_mol": 19.6, "that_range_as_percent_of_ωB97M-V's_barrier": 18, "by_ωB97M-V_it_runs": "from the separate reactants to intermediate 1", "its_parts_by_ωB97M-V_kJ_per_mol": {"energy_in_a_vacuum": 82.8, "the_continuum": -39.5, "zero_point_energy": 9.9, "thermal_enthalpy": -1.0, "minus_T_times_entropy": 54.1}, "the_same_rise_by_the_structures'_B3LYP-D4_kJ_per_mol": 120.2}, "rates": [{"celsius": 25, "barrier_by_ωB97M-V_kJ_per_mol": 106.4, "log10_of_the_rate_per_second_with_1_mol_per_L_of_etchant": {"ωB97M-V": -5.8, "PBE0-D3(BJ)": -6.8, "r²SCAN-D4": -5.1, "LC-ωPBE-D3(BJ)": -6.7, "CCSD(T)": -8.3, "ωB97M-V in C-PCM": -8.5}, "log10_of_the_dilute_rate_constant_from_the_separate_reactants_by_ωB97M-V_L_per_mol_s": -5.8}, {"celsius": 80, "barrier_by_ωB97M-V_kJ_per_mol": 116.8, "log10_of_the_rate_per_second_with_1_mol_per_L_of_etchant": {"ωB97M-V": -4.4, "PBE0-D3(BJ)": -5.2, "r²SCAN-D4": -3.8, "LC-ωPBE-D3(BJ)": -5.1, "CCSD(T)": -6.6, "ωB97M-V in C-PCM": -6.7}}], "net_reaction": {"about": "That bond's reaction with the neutral reagent, between separate molecules in the continuum with no explicit water, each at 1 mol/L but for water, which is pure. Against eight measured equilibria, ωB97M-V's net reactions are 28 kJ/mol (109%) too favourable for the four in which HF replaces a borate's OH, and 6 (47%) off on average for the rest. Against the NBS tables (Wagman et al., J. Phys. Chem. Ref. Data 11, Suppl. 2, 1982), ωB97M-V in SMD hydrates a lone HF 14 kJ/mol (43%) too weakly, and a water 4 kJ/mol (16%) too strongly, which by itself makes the side with HF too high.", "smiles": "C[Si](C)(C)O[SiH3] + F >> C[Si](C)(C)F + O[SiH3]", "free_energy_at_25_C_kJ_per_mol": {"ωB97M-V": -36.6, "PBE0-D3(BJ)": -34.0, "r²SCAN-D4": -38.8, "LC-ωPBE-D3(BJ)": -33.3, "CCSD(T)": -33.9, "ωB97M-V in C-PCM": -33.4}, "energy_without_thermal_terms_by_ωB97M-V_kJ_per_mol": -31.1}, "starts_in_the_search": 11548, "series": ["Si–OSiH₃, with OH or CH₃ on the centre, in which what changes is the number of CH₃ groups on the centre", "Si–OSiH₃, with F or CH₃ on the centre, in which what changes is the number of CH₃ groups on the centre", "Si–OSiH₃, with OSiH₃ or CH₃ on the centre, in which what changes is the number of CH₃ groups on the centre", "Si(CH₃)₂R–OSiH₃, in which what changes is the group R on the centre", "Si(CH₃)₃–OSiH₃ with each etchant"], "structures_ang": {"the separate cluster": ["C 0.764 1.252 1.228", "Si 0.421 -0.185 0.090", "C 1.201 -1.754 0.718", "C 0.972 0.202 -1.650", "O -1.230 -0.450 0.065", "Si -2.669 0.259 -0.264", "H 1.847 1.455 1.278", "H 0.409 1.042 2.251", "H 0.264 2.168 0.873", "H 2.298 -1.651 0.758", "H 0.963 -2.605 0.058", "H 0.844 -1.995 1.733", "H 0.472 1.108 -2.032", "H 0.740 -0.631 -2.334", "H 2.061 0.376 -1.682", "H -2.909 1.408 0.646", "H -3.740 -0.747 -0.069", "H -2.708 0.747 -1.667"], "the reactants' complex": ["C 1.227 -0.027 1.152", "Si 1.226 0.570 -0.609", "C 0.478 2.268 -0.758", "C 2.928 0.504 -1.365", "O 0.234 -0.489 -1.480", "Si 0.234 -1.143 -2.999", "F -1.485 -2.629 1.726", "O -2.611 0.989 1.541", "O -1.765 -0.619 3.616", "O -2.045 -1.116 -0.042", "H 0.217 0.020 1.588", "H 1.892 0.606 1.764", "H 1.586 -1.066 1.220", "H 1.076 3.005 -0.195", "H -0.548 2.283 -0.357", "H 0.440 2.592 -1.811", "H 2.912 0.812 -2.424", "H 3.354 -0.511 -1.307", "H 3.606 1.189 -0.828", "H 1.396 -2.050 -3.169", "H -1.025 -1.906 -3.151", "H 0.302 -0.072 -4.023", "H -2.316 0.522 2.361", "H -1.972 1.708 1.415", "H -1.712 -1.991 0.931", "H -1.659 -1.424 3.065", "H -2.453 -0.844 4.261", "H -2.276 -0.278 0.447", "H -1.241 -0.902 -0.569"], "saddle 1": ["C 1.412 0.570 0.633", "Si -0.090 -0.573 0.745", "C -0.456 -1.242 2.462", "C -1.020 -1.418 -0.666", "O -1.247 0.834 0.770", "Si -1.881 1.822 1.896", "F 1.268 -2.065 0.408", "O 2.199 -1.487 -1.860", "O 1.062 0.378 -2.971", "O -0.795 1.686 -1.764", "H 1.564 0.935 -0.394", "H 1.247 1.457 1.266", "H 2.341 0.079 0.954", "H -1.530 -1.474 2.560", "H -0.213 -0.490 3.232", "H 0.114 -2.154 2.690", "H -0.507 -1.308 -1.633", "H -1.093 -2.498 -0.465", "H -2.038 -1.015 -0.776", "H -2.492 2.998 1.221", "H -2.940 1.147 2.695", "H -0.855 2.323 2.854", "H -1.006 1.435 -0.823", "H 3.130 -1.246 -1.736", "H 1.845 -1.740 -0.937", "H 0.642 0.017 -3.771", "H 1.551 -0.458 -2.425", "H 0.329 0.866 -2.434", "H -0.543 2.622 -1.731"], "intermediate 1": ["C -1.113 2.562 -0.249", "Si -0.426 0.860 0.161", "C -1.720 -0.497 0.421", "C 1.442 0.777 0.461", "O -0.166 0.314 -1.595", "Si 0.155 1.043 -3.011", "F -0.600 1.160 2.083", "O 1.052 -2.695 1.281", "O 0.666 -2.178 -1.148", "O 0.415 -1.019 3.042", "H -1.404 3.128 0.648", "H -0.366 3.162 -0.798", "H -1.998 2.472 -0.901", "H -1.285 -1.397 0.881", "H -2.182 -0.801 -0.531", "H -2.511 -0.141 1.098", "H 1.959 1.291 -0.365", "H 1.803 -0.263 0.458", "H 1.752 1.241 1.408", "H 1.233 2.067 -2.897", "H 0.602 0.022 -3.998", "H -1.041 1.728 -3.575", "H 0.864 -2.427 0.276", "H 0.762 -1.957 1.981", "H 0.002 -0.163 2.720", "H -0.014 -2.777 -1.493", "H 0.348 -1.252 -1.370", "H 2.011 -2.835 1.376", "H -0.238 -1.423 3.634"], "saddle 2": ["C 1.606 -0.022 0.472", "Si 0.042 -1.017 0.083", "C -1.764 -0.569 0.435", "C 0.310 -2.695 -0.725", "O -0.103 -0.056 -1.552", "Si 0.331 -0.333 -3.094", "F 0.137 -1.714 1.837", "O -0.319 0.525 3.189", "O -0.570 2.358 -0.764", "O -0.623 2.607 1.651", "H 1.365 1.023 0.717", "H 2.256 0.002 -0.417", "H 2.178 -0.441 1.313", "H -2.188 -1.154 1.264", "H -2.366 -0.756 -0.469", "H -1.888 0.497 0.682", "H -0.525 -2.937 -1.404", "H 0.391 -3.505 0.015", "H 1.234 -2.700 -1.329", "H -0.507 -1.381 -3.740", "H 1.752 -0.767 -3.219", "H 0.172 0.923 -3.879", "H 0.422 0.677 3.796", "H -0.474 1.761 2.203", "H -0.126 -0.346 2.751", "H 0.136 2.923 -1.119", "H -0.378 1.410 -1.105", "H -0.568 2.450 0.499", "H 0.070 3.238 1.909"], "the products' complex": ["C -2.046 0.443 0.548", "Si -1.534 -1.181 -0.189", "C 0.114 -1.769 0.429", "C -2.856 -2.477 -0.065", "O 2.113 1.523 0.686", "Si 1.856 1.245 2.295", "F -1.332 -0.896 -1.816", "O 0.559 2.916 -0.953", "O 0.687 0.877 -2.767", "O 2.920 -0.061 -1.416", "H -2.982 0.807 0.095", "H -2.212 0.327 1.632", "H -1.266 1.206 0.405", "H 0.064 -1.952 1.516", "H 0.413 -2.708 -0.063", "H 0.894 -1.015 0.245", "H -2.555 -3.404 -0.579", "H -3.803 -2.125 -0.503", "H -3.041 -2.721 0.995", "H 0.437 0.910 2.567", "H 2.225 2.433 3.108", "H 2.724 0.105 2.669", "H 1.487 2.099 0.157", "H -0.353 3.043 -0.651", "H 0.508 2.220 -1.659", "H 1.492 0.472 -2.361", "H -0.032 0.257 -2.550", "H 2.821 -0.998 -1.188", "H 2.698 0.426 -0.587"]}, "run_times": ["search by a learned potential (OrbMol-v2) plus a model of solvation (29 atoms): 1,090 s on 32 vCPUs (AMD EPYC).", "convergence of saddles, with the descents to their ends, by B3LYP-D4 in C-PCM water, in PySCF, 3 runs (29 atoms): 468 to 1,491 s each on 8 vCPUs (AMD EPYC, Intel Xeon).", "relaxation of the lowest candidates by B3LYP-D4 in C-PCM water, in PySCF, 3 runs (29 atoms): 335 to 505 s each on 8 vCPUs (AMD EPYC, Intel Xeon).", "vibrations by B3LYP-D4 in C-PCM water, in PySCF, 6 runs (18 to 29 atoms): 165 to 895 s each on 16 vCPUs (AMD EPYC).", "search by a learned potential (OrbMol-v2) plus a model of solvation, 3 runs (11 to 18 atoms): 19 to 238 s each on 16 vCPUs (AMD EPYC, Intel Xeon).", "relaxation of the lowest candidates by B3LYP-D4 in C-PCM water, in PySCF, 5 runs (2 to 18 atoms): 12 to 288 s each on 4 vCPUs (AMD EPYC).", "vibrations by B3LYP-D4 in C-PCM water, in PySCF, 4 runs (2 to 14 atoms): 7 to 202 s each on 4 vCPUs (AMD EPYC).", "search by a learned potential (OrbMol-v2) plus a model of solvation, 2 runs (2 to 6 atoms): 11 to 18 s each on 4 vCPUs (AMD EPYC).", "def2-TZVPD single points in PySCF, in four functionals in SMD water, and in ωB97M-V also in C-PCM and a vacuum, 10 runs (2 to 29 atoms): 11 to 821 s each on 4 vCPUs (AMD EPYC, Intel Xeon)."]}